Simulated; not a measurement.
{"formula": "CaNi2Si", "space_group": "P6_3/mmc", "property": "electric field gradients and quadrupole couplings", "method": {"name": "r²SCAN", "program": "our DFT code", "known_error": "In our tests on 74 crystals, 83 quadrupole couplings of various elements lay typically 10% from the measured ones, and within 25% four times in five, though small ones can be far off."}, "notes": ["The gradients are for atoms at rest. Vzz is the tensor's principal value of largest size. A coupling is the size of eQVzz/h, for the isotope's tabulated quadrupole moment Q (Stone, IAEA, INDC(NDS)-0833, 2021).", "The gradient at Ni is less sure than the known error says. In our repeats of gradients over 0.3 × 10²¹ V/m² that passed our other checks, our DFT code's and VASP's sizes differed by over a quarter at 17 of 48 sites of Ni and 12 of 44 of Ir, against 4% of all others."], "caution": "Some of these results are doubtful; see the notes after them.", "values": {"sites": {"Ca": {"Vzz_1e21_V_per_m2": -3.87, "asymmetry": 0.0, "Vzz_axis": "along c (towards a neighbouring Ni)", "isotope": "43Ca", "quadrupole_coupling_size_MHz": 3.82, "highest_NQR_line_MHz": 0.819}, "Ni": {"Vzz_1e21_V_per_m2": 3.89, "asymmetry": 0.0, "isotope": "61Ni", "quadrupole_coupling_size_MHz": 15.2, "highest_NQR_line_MHz": 7.62}, "Si": {"Vzz_1e21_V_per_m2": 5.77, "asymmetry": 0.0}}}, "structure": {"cell": {"a": 3.958, "c": 9.858}, "sites": [["Ca", "2c", "1/3", "2/3", 0.25], ["Ni", "4f", "1/3", "2/3", 0.5385], ["Si", "2a", 0, 0, 0]], "relaxed_in": "r²SCAN", "starting_structure": "a measured one from the Crystallography Open Database"}, "ground_state": {"method": "r²SCAN", "program": "our DFT code", "energy_above_hull_meV_per_atom": 0, "magnetic_order": "none"}, "notes_on_the_results": {"notes": ["At Ni and Si, a coarser mesh of k-points may change the gradient by up to a quarter, or by 0.04 × 10²¹ V/m² where it is small."]}, "run_times": {"this_property": ["Our DFT code, r²SCAN single point with electric field gradients (8 atoms, 3,969 k-points): 6 s on 16 vCPUs (AMD EPYC).", "Our DFT code, r²SCAN single point with electric field gradients (8 atoms, 1,792 k-points): 12 s on 4 vCPUs (AMD EPYC).", "Together these used 2.4 vCPU-minutes."]}}